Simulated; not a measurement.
{"formula": "Sr2CuGaO3S", "space_group": "P4/nmm", "property": "Seebeck coefficient against doping and temperature", "of": {"carriers": "holes"}, "method": {"name": "Boltzmann equation at a constant relaxation time, on r²SCAN's bands with spin–orbit coupling", "program": "The DFT code and BoltzTraP2 26.3.1", "known_error": "In our only tests with gaps over 1 eV in r²SCAN, on three oxides and TiCoSb, whose gaps reach 2.2 eV, it fell short of all 14 measured coefficients, typically by a third. Our checks add no k-points between the lines that a note describes, so a value can occasionally be off by several times what they show, above all where many bands cross near an edge, as in a supercell."}, "notes": ["Each mass is that of one parabolic band with as many holes and the same conductivity or Seebeck coefficient.", "While one sign of carrier conducts, the coefficient depends on how the relaxation time changes with energy, and not on its length. The second set of values has scattering in proportion to the density of states, which in doped crystals missed measurements by more, nearly always falling short, and sometimes had the wrong sign.", "The highest power factor is sought among the dopings of 10¹⁷ to 10²¹ per cm³ that give the coefficient the carriers' own sign, and leave the Fermi level within 0.5 eV of the gap.", "Doping only moves the Fermi level in the static crystal's bands, which is crude at 10²¹ per cm³. Phonon drag and polarons are left out, and whether the crystal can be so doped or so heated isn't calculated.", "The remaining notes are on the crystal's structure and ground state.", "r²SCAN puts Cu's and Ag's filled d levels too high, so such a compound's gap is typically 0.8 to 1.5 eV too narrow, and can close."], "caution": "Some of these results are doubtful; see the notes after them.", "values": {"net_doping_per_cm3": [1e+18, 1e+19, 1e+20, 1e+21], "seebeck_coefficient_microvolt_per_K": {"300 K": [606, 408, 212, 42], "600 K": [666, 468, 270, 81], "900 K": [674, 502, 304, 110]}, "seebeck_coefficient_with_scattering_by_density_of_states_microvolt_per_K": {"300 K": [578, 380, 192, 29], "600 K": [645, 447, 250, 59], "900 K": [379, 475, 280, 82]}, "seebeck_coefficient_by_axis_microvolt_per_K": {"a": {"300 K": [606, 408, 212, 42], "600 K": [666, 468, 270, 81], "900 K": [678, 502, 304, 110]}, "c": {"300 K": [650, 451, 251, 42], "600 K": [683, 489, 288, 72], "900 K": [-794, 352, 304, 94]}}, "conductivity_over_relaxation_time_1e18_per_ohm_m_s": {"300 K": [0.018, 0.18, 1.8, 15], "600 K": [0.017, 0.17, 1.7, 14], "900 K": [0.015, 0.15, 1.5, 13]}, "conductivity_over_relaxation_time_by_axis_1e18_per_ohm_m_s": {"a": {"300 K": [0.028, 0.28, 2.8, 23], "600 K": [0.026, 0.26, 2.5, 21], "900 K": [0.023, 0.23, 2.2, 19]}, "c": {"300 K": [1e-05, 0.0001, 0.0011, 0.014], "600 K": [1.2e-05, 0.00012, 0.0013, 0.012], "900 K": [0.00013, 0.00013, 0.0012, 0.01]}}, "undoped_seebeck_coefficient_microvolt_per_K": {"600 K": -649, "900 K": -449}, "undoped_seebeck_coefficient_with_scattering_by_density_of_states_microvolt_per_K": {"600 K": -981, "900 K": -662}, "undoped_seebeck_coefficient_by_axis_microvolt_per_K": {"a": {"600 K": -573, "900 K": -409}, "c": {"600 K": -1035, "900 K": -692}}, "undoped_conductivity_over_relaxation_time_1e18_per_ohm_m_s": {"600 K": 6.8e-05, "900 K": 0.005}, "undoped_conductivity_over_relaxation_time_by_axis_1e18_per_ohm_m_s": {"a": {"600 K": 8.5e-05, "900 K": 0.0065}, "c": {"600 K": 3.4e-05, "900 K": 0.0021}}, "undoped_carriers_of_each_sign_per_cm3": {"600 K": 700000000000000.0, "900 K": 5.7e+16}, "fermi_level_below_the_valence_band_top_eV": {"300 K": [-0.12, -0.06, 0.01, 0.15], "600 K": [-0.29, -0.17, -0.04, 0.14], "900 K": [-0.48, -0.3, -0.11, 0.12]}, "conductivity_mass_in_electron_masses": {"300 K": [1.5, 1.5, 1.5, 1.8], "600 K": [1.7, 1.7, 1.7, 2.0], "900 K": [1.9, 1.9, 1.9, 2.2]}, "seebeck_mass_in_electron_masses": {"300 K": [2.4, 2.4, 2.3, 1.4], "600 K": [1.9, 1.9, 1.9, 1.4], "900 K": [1.7, 1.7, 1.6, 1.3]}, "highest_power_factor_over_relaxation_time_1e10_W_per_m_K2_s": {"300 K": 8.9, "600 K": 15, "900 K": 19}, "doping_at_that_power_factor_per_cm3": {"300 K": 2e+20, "600 K": 3e+20, "900 K": 4e+20}, "seebeck_coefficient_at_that_power_factor_microvolt_per_K": {"300 K": 168, "600 K": 178, "900 K": 182}, "gap_of_these_bands_eV": 1.18}, "structure": {"origin_choice": 2, "cell": {"a": 3.858, "c": 15.749}, "sites": [["Sr", "2c", 0.25, 0.25, 0.1843], ["Sr", "2c", 0.25, 0.25, 0.4133], ["Cu", "2a", 0.75, 0.25, 0], ["Ga", "2c", 0.25, 0.25, 0.6884], ["O", "2c", 0.25, 0.25, 0.5693], ["O", "4f", 0.75, 0.25, 0.2884], ["S", "2c", 0.25, 0.25, 0.9099]], "relaxed_in": "r²SCAN", "starting_structure": "a calculated one from the Materials Project"}, "ground_state": {"method": "r²SCAN", "program": "dft", "energy_above_hull_meV_per_atom": 15, "magnetic_order": "none"}, "notes_on_the_results": {"notes": ["The undoped crystal's own electrons and holes change the coefficient by 10 μV/K or more up to 10¹⁸ per cm³ at 900 K, and the second set's often at heavier doping and lower temperature too. Those values hang on the gap, and on giving electrons and holes the same relaxation time. r²SCAN usually makes a gap too narrow. HSE06 gives these bands a gap of 2.05 eV.", "The bands have a gap of 1.18 eV, against a gap of 1.19 eV without spin–orbit coupling.", "The sums count the calculated bands' states within 1.2 eV of the band edges, with BoltzTraP2's limit on the Fermi function's argument (fd._FD_XMAX) set to 60. For the second set, our script finds the mean squared velocity at each energy in bins of 0.005 meV, on up to eight randomly shifted k-meshes.", "BoltzTraP2 interpolated the bands from 283 k-points that symmetry leaves distinct, and misses further points near the edges by about 1 meV. The crystal's lattice planes lie up to 15.7 Å apart, so each k-point near a band edge was put on a line of 16 across the zone, at right angles to those planes. As a check, the sums were repeated with lines of half as many, and with a Fourier series that is smoother from one line to the next, each time with other random shifts. That changes the given tables of Seebeck coefficients and conductivities by 2% or less, with a coefficient's size taken as at least 86 μV/K and at most 500.", "The undoped values hang on the gap, and the coefficient above all on the assumption that electrons and holes have the same relaxation time. At 600 and 900 K they hold only for a perfect crystal, since a real one's defects can outnumber so few carriers. At 300 K so few carriers cross the gap that they aren't given.", "The values without an axis are for grains of all orientations side by side. It can conduct under 5% as well along c as it does at best, so the coefficient there is of little use, and a few carriers of the other sign can set it."]}, "run_times": {"this_property": ["r²SCAN+SOC single point with band energies, 4 runs (16 atoms, 36 k-points): from 17 s (bands at 30 k-points) to 2.2 min (bands at 203 k-points) on 16 vCPUs, summing to 3.4 min.", "BoltzTraP2, band interpolation and Boltzmann transport, 3 runs (16 atoms, 6 bands): from 11 s (155 irreducible k-points) to 20 s (283 irreducible k-points) on 4 vCPUs (AMD EPYC), summing to 49 s.", "Together these used 58 vCPU-minutes."]}}